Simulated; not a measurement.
{"formula": "InSb3S6", "space_group": "P2_1/m", "property": "point defect", "of": {"defect": "S vacancy", "site": ["S", "2e", 0.6254, 0.25, 0.4225]}, "method": {"name": "r²SCAN+rVV10 supercell at one k-point, searched from several starting structures in PBEsol, corrected for its size, and set against HSE06's band edges", "program": "VASP 6.6.1, with our DFT code for the band edges and the permittivity, and pydefect 0.10.1 for the correction", "known_error": "Seven anion vacancies' levels were 0.6 eV from measured ones on average; formation energies were 0.5 eV off for Schottky and Frenkel pairs, nearly all in halides, and a like calculation of neutral oxygen vacancies was 0.8 eV off."}, "notes": ["Only the nearest neighbours are listed, so longer bonds may be left out.", "The remaining notes are on the crystal's structure and ground state.", "The gap in r²SCAN+rVV10 is typically 20 to 30% too narrow, by our tests."], "caution": "Some of these results are doubtful; see the notes after them.", "values": {"stable_charges": null, "transition_levels": null, "formation_energy_with_fermi_level_at_valence_band_top_eV": null, "formation_energy_with_fermi_level_in_mid_gap_eV": null}, "structure": {"cell": {"a": 12.281, "b": 3.746, "c": 12.401, "beta": 104.09}, "sites": [["In", "2e", 0.055, 0.25, 0.2737], ["Sb", "2e", 0.2428, 0.25, 0.5917], ["Sb", "2e", 0.5589, 0.25, 0.1437], ["Sb", "2e", 0.8386, 0.25, 0.9449], ["S", "2e", 0.0228, 0.25, 0.8869], ["S", "2e", 0.2344, 0.25, 0.1989], ["S", "2e", 0.2786, 0.25, 0.8033], ["S", "2e", 0.5981, 0.25, 0.9575], ["S", "2e", 0.6254, 0.25, 0.4225], ["S", "2e", 0.9477, 0.25, 0.5994]], "relaxed_in": "r²SCAN+rVV10", "starting_structure": "a calculated one from the Alexandria database"}, "ground_state": {"method": "r²SCAN+rVV10", "program": "our DFT code", "energy_above_hull_meV_per_atom": 104, "magnetic_order": "none"}, "notes_on_the_results": {"notes": ["The perfect crystal gains by a distortion that a defect or a carrier set off in another calculation, so it is probably unstable at 0 K, and these numbers are for the undistorted form.", "Charges from +2 to 0 were calculated, in a supercell of 60 atoms whose images lie 11.2 Å apart. There, at one mean-value k-point, away from Γ, VASP relaxed ten defect structures with PBEsol, and then, with r²SCAN+rVV10, the best at each charge that the defect held. A relaxation stops, often at its first step in the second functional, once it is predicted to gain under 4 meV more in the first or 8 meV in the second, and that gain is counted. One that runs out of steps may have up to 50 meV left. The size correction (after Kumagai and Oba) uses a static permittivity taken as 11 to 39 by axis. In our DFT code's perturbation theory with r²SCAN a polar vibration is too near zero in frequency to fix the permittivity, and that vibration is taken as real and very soft. Of three sites it is on the one that is lowest at a charge of +2, by 0.08 and 0.17 eV in PBEsol. Its other charges were started only there, and on another site its levels may differ. Of the six sites that S has, only three were calculated.", "The band edges are HSE06's, by our DFT code, 1.8 eV apart. Aligned by the mean electrostatic potential, HSE06's valence-band top lies 0.25 eV below r²SCAN+rVV10's, and its conduction-band bottom 0.23 eV above r²SCAN+rVV10's, whose gap is 1.28 eV with the supercell's settings. These values leave out spin–orbit coupling, which narrows the ground state's gap by 0.03 eV. Unless it is said below, a deep level stays put while those edges move, so its depth changes by that edge's shift.", "The defect's levels aren't settled, since at a charge of +2 the whole cell rearranged. Started from the same rearrangement, the perfect supercell gains nothing that matters in PBEsol, so the rearrangement is the defect's own, and reaches too far for this cell.", "The study goes on without counting those runs of the defect, so none of the numbers below is settled. As the Fermi level rises through the gap, the defect's charge goes from +2 to +1, then 0. (+2/+1) lies 0.39 eV above the valence-band top and 1.36 eV below the conduction-band bottom. (+1/0) lies 0.77 eV above the valence-band top and 0.99 eV below the conduction-band bottom.", "At a charge of +2, its 2 nearest Sb (at first 2.51 Å away) move about 0.35 Å outwards. At a charge of +1, with one unpaired electron and 57% of the atoms' spin on one Sb, one S atom nearby moves 1.1 Å towards the site, and then has 2 Sb at 2.43 to 2.50 Å, while 3 other S atoms move 0.6 to 1.0 Å. At a charge of 0, one S atom nearby moves 1.1 Å towards the site, and then has 1 Sb at 2.31 Å.", "Formation energy, not settled: 0.70 eV with the Fermi level in mid-gap (−0.46 eV at the valence-band top and 0.70 eV at the conduction-band bottom), under the conditions of growth that favour the defect most, with a chemical potential, counted from the element at 0 K, of −0.53 eV for S, in equilibrium with elemental Sb and solid Sb₂S₃ from the Materials Project. Under the conditions that favour it least, it costs 0.53 eV more. Where the energy is below zero, the defect would form until it had moved the Fermi level. These energies put the crystal 104 meV per atom above its competing phases of other formulas, so it is taken as level with them, which narrows the chemical potentials' range or fixes them.", "At a charge of +1 the defect can capture an electron from the conduction-band bottom, which frees 0.99 eV. Its luminescence isn't settled, since its levels aren't, so these numbers are only for information. The atoms then move, by 13.6 amu^½ Å in mass-weighted distance, and give 0.64 eV to phonons, so the emission peaks at 0.35 eV. Of that relaxation, 0.13 eV is the correction for the cell's size, mostly for the ions' polarisation beyond it. The motion and its forces are only those within the cell. By the forces that set off that motion, the phonons' mean energy is 14 meV, and so the Huang–Rhys factor is 46. That makes the band 0.22 eV wide at half its height in the cold, and 0.43 eV at 300 K. The two states' parabolas cross 0.05 eV up, which is the classical barrier to capture without light. Any error in HSE06's gap passes into these energies.", "At a charge of +2 at least one starting structure didn't settle, or rearranged the whole cell, and is left out. No run was made at a negative charge, since the search stops where PBEsol shows no level of the defect's own for more electrons, so such a state isn't ruled out.", "These further numbers aren't settled. Another state at a charge of +2 isn't counted, since the whole cell rearranged. If it is counted, then by r²SCAN+rVV10's own states, at +2, +1 and 0, (+2/0) lies 0.33 eV below the conduction-band bottom. The formation energy in mid-gap is then −0.41 eV, under the conditions of growth that favour the defect most."]}, "run_times": {"this_property": ["Our DFT code, r²SCAN single point (20 atoms, 18 k-points): 16 s on 4 vCPUs (AMD EPYC).", "Our DFT code, r²SCAN single point (20 atoms, 72 k-points): 11 s on 16 vCPUs (AMD EPYC).", "Our DFT code, r²SCAN single point with band energies, 3 runs (20 atoms, 18 k-points): from 10 s (bands at 26 k-points) to 15 s (bands at 73 k-points) on 16 vCPUs (AMD EPYC), summing to 38 s.", "Our DFT code, HSE06 single point with band energies (20 atoms, 36 k-points, bands at 4 k-points): 33 min on 32 vCPUs (AMD EPYC).", "Our DFT code, r²SCAN single point with band energies (20 atoms, 32 k-points, bands at 4 k-points): 22 s on 4 vCPUs (AMD EPYC).", "Our DFT code, r²SCAN DFPT Γ-point phonons, permittivity and Born charges with their ground state (20 atoms, 36 k-points, further k-points of its own for the field's response): 2.0 min on 16 vCPUs (AMD EPYC).", "Our DFT code, r²SCAN DFPT Γ-point phonons with their ground state (20 atoms, 108 k-points): 2.4 min on 16 vCPUs (AMD EPYC).", "pydefect, finite-size charge corrections, 11 runs: 2 to 3 s each on 4 vCPUs (AMD EPYC), summing to 25 s.", "Its runs, timed or not, include those on the perfect crystal, and any on an element, but not those behind its hull of competing phases."]}}